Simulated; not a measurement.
{"formula": "La2CoPd", "space_group": "Amm2", "property": "magnetic ground state among collinear orders", "method": {"name": "r²SCAN", "program": "dft", "known_error": "On metals of V to Ni other than oxides and halides in our tests, it told rightly whether a magnet has a net moment or is an antiferromagnet in 82 of 96, made strong magnets' net moments 14% too large on average, and gave moments to 13 of 22 that have no magnetic order. Its competing phases and elements may have used any of our builds. Put on one zero, their energies agreed within 0.13 meV per atom in nine of ten, but about one magnetic run in fifty ended in another state."}, "notes": ["The moments are spins alone, and a site's is that within a sphere whose radius is about 0.4 of its atom's shortest bond.", "A label such as La2 counts that element's sites, in the structure's order.", "r²SCAN puts the magnetic metals Cr, Fe and Co too low in energy beside many of their compounds, so one that has been made can seem unstable, most of all where that element is among its competing phases.", "Plain r²SCAN's moments in the antiferromagnetic metals that we tested were about right where the measured ones are large, but 1 to 2 μB too high where those are about 2 μB or less. Plain r²SCAN also gives moments, small or large, to many metals that have no magnetic order."], "caution": "Some of these results are doubtful; see the notes after them.", "structure": {"cell": {"a": 4.642, "b": 3.914, "c": 10.718}, "sites": [["La", "2a", 0, 0, 0], ["La", "2b", 0.5, 0, 0.2796], ["Pd", "2a", 0, 0, 0.7138], ["Co", "2b", 0.5, 0, 0.5505]], "relaxed_in": "r²SCAN", "starting_structure": "a guess, made by putting other elements into a structure that a learned potential had relaxed, and scaling its cell"}, "values": {"magnetic_order": "antiferromagnetic", "kind_of_order_is_decided_in_this_method": true, "net_moment_μB_per_formula_unit": 0.0, "site_moments_μB": {"La2": [0.06, -0.06], "Co": [1.41, -1.41]}, "list_of_orders": [{"order": "the ground state's order (spins opposed in none of the Co–Co pairs at 3.91 Å, all at 4.72 Å and all at 5.64 Å)", "energy_meV_per_magnetic_atom": -34}, {"order": "spins opposed in none of the Co–Co pairs at 3.91 Å, all at 4.72 Å and none at 5.64 Å", "energy_meV_per_magnetic_atom": -11.3}, {"order": "spins opposed in none of the Co–Co pairs at 3.91 Å, none at 4.72 Å and all at 5.64 Å", "energy_meV_per_magnetic_atom": -1.5}, {"order": "parallel spins", "energy_meV_per_magnetic_atom": 0}, {"order": "spins opposed in all of the Co–Co pairs at 3.91 Å, none at 4.72 Å and half at 5.64 Å", "energy_meV_per_magnetic_atom": 49}]}, "ground_state": {"method": "r²SCAN", "program": "dft", "energy_above_hull_meV_per_atom": 112}, "notes_on_the_results": {"notes": ["By their coarse meshes of k-points, the list's energies can be several meV off.", "Spins are parallel out to 3.91 Å, and opposed in all of the Co–Co pairs at 4.64 Å and in all at 5.70 Å. The spins form alternating (102) layers, 3.5 Å apart.", "This is the lowest state found from 11 collinear starts. The list's distances and energies, per Co, are from rougher runs with fewer k-points, on the structure relaxed from parallel spins. With the two compared states relaxed and with the full k-points, this state lies 41 meV per Co below parallel spins. The list leaves out further states, from +87 up."]}}